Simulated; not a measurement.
{"material": "amorphous Sn₀.₉Zr₀.₁O₂ on monolayer MoSe₂", "family": "amorphous insulators on monolayer channels", "design": {"channel": "MoSe2", "host": "Sn", "guest": "Zr", "share": 0.1, "nitrogen": 0}, "what": "one cell of amorphous Sn₀.₉Zr₀.₁O₂", "formula": "Sn33Zr4O74", "method": "Quenched from the melt with the learned potential PET-MAD, which also gave the vibrations, and relaxed with its cell in r²SCAN (our DFT code). The gap with vibrations is from one snapshot, so its difference from the gap at rest is noisy. A gap is at Γ. It passes over one filled level for every 20 anions, and up to as many empty ones that are spread over fewer than ten atoms. The optical permittivity is from r²SCAN in VASP.", "check_against_measurements": {"summary": "This method failed its check, against 20 barriers for holes by photoemission on MoS₂ and WS₂ of one or more layers. A change of insulator was 1.31 eV off (root mean square), where 0.5 was allowed and predicting no change gives 1.28. The values were 1.0 eV off, and the worst, one each of TiO₂ and ZnO, 2.5 eV. Three changes of channel on silica were 0.95 eV off, against 0.57. Six conduction edges by internal photoemission were from 0.4 eV too low to 1.4 eV too high. These figures are from before hydrogen was tethered to the anions in the melt. The channel's gap, which the barrier for electrons subtracts, is unchecked, as are the density, the permittivity and the bonds.", "properties": {}}, "caveats": ["By our own rule, a cell is partly crystallised if its cations' strongest Bragg peak is over half a perfect crystal's. Glassy ones have 0.15 to 0.4 of it, and some lie between.", "The hybrid's gaps of these glasses can miss those of real films by about 2 eV either way. Silica's is 9.9 eV against a measured 8.9 (Afanas'ev and Stesmans, 2000)."], "quench_ps": 13.8, "partly_crystallised": false, "density_g_cm3": 5.736, "optical_permittivity_zz": 3.859, "gap_ev": {"r2scan": 1.837, "hse06": 2.882, "dielectric_dependent_pbe0": 3.705, "dielectric_dependent_pbe0_with_vibrations": 3.551}, "cations": {"Sn": {"anions_around": 5.515, "median_bond_angstrom": 2.055}, "Zr": {"anions_around": 6.0, "median_bond_angstrom": 2.132}}, "largest_force_left_ev_angstrom": 0.044, "structure_from_learned_potential": {"lattice_angstrom": [[11.653, 0.0, 0.0], [0.0, 11.653, 0.0], [0.0, 0.0, 11.653]], "sites_fractional": [["O", 0.6148, 0.8261, 0.3127], ["O", 0.4565, 0.0421, 0.0283], ["O", 0.4818, 0.6178, 0.3938], ["O", 0.6137, 0.1261, 0.9202], ["Sn", 0.0818, 0.5793, 0.4038], ["Sn", 0.3022, 0.963, 0.0486], ["Sn", 0.8174, 0.5149, 0.5591], ["Sn", 0.5343, 0.4002, 0.0408], ["O", 0.4303, 0.2889, 0.9601], ["O", 0.3567, 0.8717, 0.657], ["O", 0.6335, 0.2777, 0.1143], ["Sn", 0.0031, 0.9092, 0.0196], ["O", 0.5096, 0.03, 0.7297], ["O", 0.0178, 0.5158, 0.2103], ["O", 0.9244, 0.77, 0.7787], ["Zr", 0.7805, 0.092, 0.8913], ["Sn", 0.2229, 0.3238, 0.3772], ["O", 0.465, 0.9865, 0.458], ["O", 0.7275, 0.615, 0.2669], ["Sn", 0.8504, 0.5082, 0.2411], ["O", 0.6418, 0.4462, 0.9157], ["Sn", 0.8189, 0.2814, 0.0989], ["O", 0.5566, 0.7647, 0.5386], ["Sn", 0.8122, 0.0215, 0.6405], ["O", 0.0869, 0.7145, 0.2984], ["O", 0.1638, 0.6768, 0.7682], ["Sn", 0.2934, 0.3508, 0.8701], ["O", 0.0292, 0.0805, 0.0015], ["O", 0.7727, 0.4309, 0.7147], ["O", 0.5215, 0.6428, 0.7311], ["O", 0.9771, 0.303, 0.7368], ["O", 0.3176, 0.8029, 0.3718], ["O", 0.3942, 0.3569, 0.3888], ["Sn", 0.0698, 0.0204, 0.5805], ["O", 0.9185, 0.5236, 0.408], ["O", 0.6491, 0.5466, 0.5148], ["O", 0.1872, 0.393, 0.7398], ["O", 0.9906, 0.147, 0.2558], ["O", 0.0907, 0.7152, 0.5193], ["Sn", 0.044, 0.1786, 0.8364], ["Sn", 0.7883, 0.8006, 0.8862], ["Sn", 0.225, 0.7628, 0.2231], ["O", 0.0594, 0.2899, 0.4453], ["O", 0.3733, 0.2393, 0.7495], ["O", 0.5495, 0.3745, 0.6704], ["O", 0.1868, 0.3076, 0.2159], ["O", 0.6279, 0.7794, 0.9324], ["O", 0.6736, 0.9819, 0.5422], ["Sn", 0.3091, 0.6079, 0.989], ["O", 0.1373, 0.6336, 0.0204], ["Sn", 0.2363, 0.8216, 0.5281], ["Sn", 0.3943, 0.5117, 0.2954], ["O", 0.7559, 0.1311, 0.3619], ["O", 0.929, 0.9091, 0.5775], ["O", 0.5069, 0.4426, 0.1985], ["O", 0.9272, 0.1182, 0.5391], ["O", 0.815, 0.4552, 0.0717], ["Sn", 0.4188, 0.3057, 0.5829], ["Sn", 0.4837, 0.6034, 0.5724], ["O", 0.5618, 0.2141, 0.5213], ["Zr", 0.5899, 0.6218, 0.8781], ["Sn", 0.0764, 0.4642, 0.0607], ["Sn", 0.0976, 0.3122, 0.6153], ["O", 0.8068, 0.7005, 0.511], ["O", 0.131, 0.1423, 0.684], ["O", 0.1718, 0.9673, 0.4586], ["Zr", 0.9012, 0.2154, 0.3818], ["O", 0.9428, 0.5779, 0.6532], ["O", 0.2256, 0.5002, 0.3471], ["O", 0.1276, 0.4807, 0.5492], ["Sn", 0.4608, 0.8886, 0.3124], ["Sn", 0.0333, 0.6791, 0.8847], ["O", 0.7733, 0.1127, 0.0853], ["O", 0.3718, 0.4721, 0.5934], ["Sn", 0.1075, 0.1803, 0.1317], ["O", 0.8037, 0.3422, 0.5087], ["O", 0.3695, 0.8602, 0.1698], ["O", 0.7397, 0.9359, 0.7751], ["Sn", 0.2349, 0.5479, 0.6755], ["Sn", 0.6069, 0.0878, 0.4163], ["O", 0.9275, 0.0614, 0.7873], ["Sn", 0.9449, 0.7423, 0.6092], ["Sn", 0.5215, 0.9131, 0.6123], ["Sn", 0.8174, 0.4511, 0.8817], ["O", 0.3114, 0.6706, 0.5759], ["O", 0.1776, 0.2323, 0.9275], ["O", 0.8371, 0.9433, 0.9761], ["O", 0.5411, 0.0493, 0.256], ["Sn", 0.2483, 0.8476, 0.8003], ["O", 0.3197, 0.6272, 0.1717], ["O", 0.102, 0.8496, 0.8954], ["Sn", 0.6629, 0.6908, 0.4054], ["O", 0.3294, 0.777, 0.9392], ["O", 0.8278, 0.2706, 0.9204], ["O", 0.3001, 0.9998, 0.8778], ["O", 0.7354, 0.1584, 0.7153], ["Sn", 0.6917, 0.2983, 0.6327], ["O", 0.9854, 0.5078, 0.9106], ["O", 0.2421, 0.4391, 0.0194], ["O", 0.7685, 0.62, 0.8637], ["O", 0.2579, 0.2571, 0.5346], ["Zr", 0.4474, 0.1158, 0.8548], ["O", 0.1495, 0.8803, 0.117], ["O", 0.9249, 0.7496, 0.0055], ["Sn", 0.5966, 0.1103, 0.1005], ["O", 0.3297, 0.5241, 0.8316], ["O", 0.0004, 0.3059, 0.0686], ["O", 0.2483, 0.0906, 0.1422], ["O", 0.8361, 0.3364, 0.2635], ["O", 0.4755, 0.5648, 0.0013], ["O", 0.1391, 0.8835, 0.669]]}, "structure_after_r2scan": {"lattice_angstrom": [[11.665, 0.078, -0.25], [0.078, 11.918, 0.097], [-0.25, 0.097, 11.389]], "sites_fractional": [["O", 0.614, 0.8174, 0.3052], ["O", 0.4421, 0.077, 0.0366], ["O", 0.482, 0.6174, 0.3925], ["O", 0.61, 0.11, 0.9198], ["Sn", 0.0772, 0.5947, 0.3788], ["Sn", 0.2928, 0.001, 0.0635], ["Sn", 0.8231, 0.5151, 0.5614], ["Sn", 0.5373, 0.3997, 0.0373], ["O", 0.4376, 0.2929, 0.9508], ["O", 0.358, 0.8667, 0.6541], ["O", 0.6388, 0.2777, 0.1137], ["Sn", 0.0107, 0.9068, 0.0138], ["O", 0.4984, 0.0313, 0.7241], ["O", 0.006, 0.528, 0.2087], ["O", 0.9208, 0.7617, 0.7776], ["Zr", 0.7798, 0.0928, 0.8941], ["Sn", 0.2078, 0.3622, 0.3916], ["O", 0.4635, 0.9865, 0.4545], ["O", 0.711, 0.603, 0.2659], ["Sn", 0.8402, 0.5055, 0.2418], ["O", 0.6393, 0.4568, 0.9139], ["Sn", 0.8219, 0.2767, 0.1019], ["O", 0.554, 0.7663, 0.5366], ["Sn", 0.8148, 0.0156, 0.6439], ["O", 0.095, 0.7299, 0.2781], ["O", 0.1557, 0.6644, 0.7638], ["Sn", 0.2917, 0.3489, 0.8664], ["O", 0.0449, 0.0773, 0.0087], ["O", 0.7852, 0.4286, 0.7174], ["O", 0.5218, 0.6498, 0.7353], ["O", 0.9868, 0.2818, 0.7427], ["O", 0.3219, 0.8079, 0.3646], ["O", 0.382, 0.3747, 0.3976], ["Sn", 0.0675, 0.0064, 0.5776], ["O", 0.9165, 0.5305, 0.4061], ["O", 0.6507, 0.548, 0.5239], ["O", 0.18, 0.3944, 0.7281], ["O", 0.9709, 0.1514, 0.2577], ["O", 0.0858, 0.7184, 0.5048], ["Sn", 0.0552, 0.1595, 0.8439], ["Sn", 0.792, 0.8012, 0.8905], ["Sn", 0.2369, 0.7661, 0.2069], ["O", 0.0502, 0.2905, 0.4535], ["O", 0.3684, 0.2407, 0.7421], ["O", 0.5541, 0.3645, 0.6812], ["O", 0.1565, 0.3282, 0.2268], ["O", 0.6346, 0.7865, 0.941], ["O", 0.6709, 0.9819, 0.5446], ["Sn", 0.3107, 0.5987, 0.9821], ["O", 0.1459, 0.6296, 0.0283], ["Sn", 0.2362, 0.8185, 0.5198], ["Sn", 0.3965, 0.5151, 0.2875], ["O", 0.7466, 0.1403, 0.3708], ["O", 0.9263, 0.903, 0.577], ["O", 0.4872, 0.417, 0.1967], ["O", 0.9279, 0.1111, 0.5436], ["O", 0.8098, 0.4494, 0.0738], ["Sn", 0.4204, 0.312, 0.5806], ["Sn", 0.482, 0.6074, 0.5748], ["O", 0.5577, 0.2205, 0.5168], ["Zr", 0.5864, 0.6341, 0.891], ["Sn", 0.0851, 0.4565, 0.0777], ["Sn", 0.1046, 0.2837, 0.6217], ["O", 0.8061, 0.6986, 0.5119], ["O", 0.1377, 0.1199, 0.6868], ["O", 0.1653, 0.9621, 0.4522], ["Zr", 0.8916, 0.2196, 0.3938], ["O", 0.9574, 0.574, 0.6507], ["O", 0.2233, 0.5214, 0.3105], ["O", 0.1429, 0.484, 0.5123], ["Sn", 0.4655, 0.8896, 0.3093], ["Sn", 0.0351, 0.6716, 0.8878], ["O", 0.7741, 0.1118, 0.0888], ["O", 0.3778, 0.4756, 0.6029], ["Sn", 0.0968, 0.185, 0.1546], ["O", 0.8031, 0.3453, 0.5099], ["O", 0.3736, 0.8763, 0.1582], ["O", 0.7386, 0.9339, 0.776], ["Sn", 0.2295, 0.5457, 0.6651], ["Sn", 0.5999, 0.0918, 0.4211], ["O", 0.9312, 0.051, 0.7953], ["Sn", 0.9503, 0.7375, 0.6074], ["Sn", 0.5216, 0.9105, 0.6146], ["Sn", 0.813, 0.4575, 0.8898], ["O", 0.3082, 0.6691, 0.5712], ["O", 0.1993, 0.2165, 0.9205], ["O", 0.8444, 0.9439, 0.9812], ["O", 0.5482, 0.046, 0.2545], ["Sn", 0.2556, 0.8408, 0.8026], ["O", 0.3418, 0.6413, 0.1626], ["O", 0.1095, 0.8383, 0.8956], ["Sn", 0.6585, 0.6857, 0.406], ["O", 0.3509, 0.7486, 0.9141], ["O", 0.8157, 0.2686, 0.9218], ["O", 0.3007, 0.9908, 0.8857], ["O", 0.7402, 0.1553, 0.7129], ["Sn", 0.6969, 0.3002, 0.6365], ["O", 0.9836, 0.5077, 0.9244], ["O", 0.2429, 0.4329, 0.0194], ["O", 0.765, 0.6244, 0.8711], ["O", 0.257, 0.2612, 0.5328], ["Zr", 0.4392, 0.1166, 0.8499], ["O", 0.1563, 0.8969, 0.1174], ["O", 0.9339, 0.7511, 0.0078], ["Sn", 0.5987, 0.1158, 0.1018], ["O", 0.327, 0.5143, 0.8277], ["O", 0.0012, 0.303, 0.061], ["O", 0.2443, 0.1091, 0.1775], ["O", 0.8363, 0.3388, 0.2666], ["O", 0.4782, 0.5606, 0.0071], ["O", 0.1409, 0.8709, 0.6661]]}, "run_times": ["r²SCAN and HSE06 on the channel in our DFT code, 2 runs (3 to 12 atoms): 10 to 58 s each on 16 vCPUs (AMD EPYC).", "melt, quench and vibrations of the glass with PET-MAD, 6 runs (111 atoms): 1,731 to 2,697 s each on 4 vCPUs (AMD EPYC).", "r²SCAN relaxation of the glass in our DFT code, 6 runs (111 atoms): 116 to 517 s each on 16 vCPUs (AMD EPYC, Intel Xeon).", "levels of the glass in our DFT code, once with HSE06 and twice with dielectric-dependent PBE0, 6 runs (111 atoms): 345 to 764 s each on 16 vCPUs (AMD EPYC, Intel Xeon).", "melt and quench of the film with PET-MAD, 16 runs (141 atoms): 1,997 to 3,163 s each on 4 vCPUs (AMD EPYC).", "relaxation of the sheet on the film with PET-MAD and D3, 16 runs (177 atoms): 268 to 805 s each on 4 vCPUs (AMD EPYC, Intel Xeon).", "r²SCAN+rVV10 relaxation of the stack in our DFT code, 16 runs (177 atoms): 80 to 367 s each on 16 vCPUs (AMD EPYC, Intel Xeon)."]}